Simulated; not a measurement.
{"formula": "CsNa3P4O12·4H2O", "space_group": "Imm2", "property": "relaxed structure and formation energy", "method": {"name": "r²SCAN", "program": "dft", "known_error": "On oxides and halides in our tests, it missed measured formation enthalpies by 0.07 eV per atom and volumes by 1% on average. Its competing phases and elements may have used any of our builds. Put on one zero, their energies agreed within 0.13 meV per atom in nine of ten, but about one magnetic run in fifty ended in another state."}, "notes": ["The hull is built from a list of measured and predicted phases of these elements, in the same method. Most of those were relaxed by a learned potential and then loosely by DFT, which in a few left the potential's cell as it was.", "The formation energy leaves out zero-point energy, which matters with so much hydrogen.", "A label such as Na1 counts that element's sites, in the structure's order.", "Our list of phases has no other structure of this formula, so none was compared.", "The gap in r²SCAN is typically 20 to 30% too narrow, by our tests."], "values": {"formation_energy_eV_per_atom": -1.899, "energy_above_hull_meV_per_atom": 33, "cohesive_energy_eV_per_atom": 4.45, "band_gap_eV": 5.89, "gap_is_direct": false, "least_direct_gap_eV": 6.04, "density_g_per_cm3": 2.53, "volume_Å3_per_atom": 12.12, "magnetic_order": "none", "dimensions_of_bonding": 3, "is_polar": true, "nearest_neighbours_Å": {"H–O": 0.97, "P–O": 1.48, "Na–O": 2.35, "Cs–O": 3.09}, "neighbours": {"Cs": "10 O at 3.09 to 3.54 Å [4 more O at 3.86 Å]", "Na1": "6 O (4 at 2.36 and 2 at 2.56 Å) [NaO₆ trigonal prism]", "Na2": "6 O (3 at 2.35, 2 at 2.39 and 1 at 2.45 Å) [NaO₆ octahedron, angles 81 to 100°]", "H1 and H2": "1 O at 0.97 Å, facing 1 O at 1.91 to 1.95 Å (O–H···O 163 to 173°)", "P": "4 O at 1.48 to 1.62 Å", "O1 and O2": "2 P at 1.61 to 1.62 Å (129 to 141° apart) and 1 Cs at 3.23 to 3.28 Å", "O3": "2 H at 0.97 Å (105° apart), 1 Na at 2.35 Å and 1 Cs at 3.09 Å", "O4": "2 H at 0.97 Å (104° apart) and 2 Na at 2.45 and 2.56 Å (Na–O–Na 79°)", "O5": "1 P at 1.48 Å, 2 Na at 2.35 and 2.36 Å and 1 Cs at 3.54 Å", "O6": "1 P at 1.49 Å and 1 Na at 2.39 Å"}, "shortest_distances_of_other_pairs_Å": {"Na–Na": 3.19}, "lowest_mixture_of_other_formulas": [{"formula": "NaH2PO4", "space_group": "P2_1/c", "share_of_atoms": 0.75, "formation_energy_eV_per_atom": -1.922, "structure_is_from": "the Materials Project"}, {"formula": "CsH2PO4", "space_group": "P2_1", "share_of_atoms": 0.25, "formation_energy_eV_per_atom": -1.963, "structure_is_from": "the Materials Project"}], "energy_above_that_mixture_meV_per_atom": 33}, "measured": ["Measured at an unlisted temperature: a = 7.804 Å, b = 14.500 Å and c = 7.006 Å (Averbuch-Pouchot and Durif, Journal of Solid State Chemistry, 1985; COD 1007155). The relaxed volume is 2.1% smaller. In the measured cell, the relaxed fractional coordinates put every atom but H within 0.07 Å of its measured place, and every H within 0.23 Å. A measured place of H is often rough, above all where it was found with X-rays, which hardly see H and put it too near the atom that it is bonded to.", "Measured: volume 12.39 Å³/atom (diffraction)."], "structure": {"cell": {"a": 7.765, "b": 14.376, "c": 6.949}, "sites": [["Cs", "2a", 0, 0, -0.0099], ["Na", "2b", 0, 0.5, 0.3217], ["Na", "4d", 0, 0.2795, 0.2729], ["H", "8e", 0.0993, 0.2444, 0.9038], ["H", "8e", 0.0989, 0.3598, 0.6557], ["P", "8e", 0.1952, 0.1018, 0.5039], ["O", "4c", 0.2016, 0, 0.4043], ["O", "4d", 0, 0.1066, 0.5802], ["O", "4d", 0, 0.2147, 0.9626], ["O", "4d", 0, 0.3696, 0.5718], ["O", "8e", 0.1962, 0.3953, 0.1789], ["O", "8e", 0.2215, 0.169, 0.3429]], "relaxed_in": "r²SCAN", "before_relaxation": {"source": "a measured one from the Crystallography Open Database", "space_group": "Imm2", "cell": {"a": 7.804, "b": 14.5, "c": 7.006}, "sites": [["Cs", "2a", 0, 0, 0], ["Na", "2b", 0, 0.5, 0.3136], ["Na", "4d", 0, 0.2784, 0.2698], ["H", "8e", 0.09, 0.23, 0.91], ["H", "8e", 0.09, 0.354, 0.63], ["P", "8e", 0.193, 0.101, 0.5076], ["O", "4c", 0.2004, 0, 0.4101], ["O", "4d", 0, 0.1044, 0.5859], ["O", "4d", 0, 0.211, 0.9611], ["O", "4d", 0, 0.371, 0.5707], ["O", "8e", 0.1975, 0.3951, 0.1789], ["O", "8e", 0.2161, 0.1673, 0.3463]]}}, "notes_on_the_results": {"notes": ["DFT reaches this structure both by itself and after a learned potential has taken the relaxation's first steps. No distortion of lower symmetry was looked for, except any that an order of spins or orbitals brings, so the crystal may be unstable against one.", "Through its 6 O, Na1 shares faces with 2 Na, and corners with 4 P. Through its 6 O, Na2 shares a face with 1 Na, and corners with 4 P. Through its 4 O, P shares corners with 3 Na and 2 P (P–O–P 129 to 141°). That count leaves out Cs.", "The formation energy is relative to bcc Cs, bcc Na, H₂ molecules, black P (measured enthalpies usually start from red P or else from white P, which lies higher) and O₂ molecules.", "The relaxed crystal is itself among the listed phases, and the Materials Project or the COD lists a sample in its space group.", "No moments survive from a start with parallel spins.", "The band gap is indirect, from a point near k = (0.56, 0, 0) to Γ. The least direct gap lies at Γ. Here k is in the reciprocal axes of the conventional cell."]}, "run_times": {"relaxation_and_ground_state": ["The learned potential PET-MAD, first guess at the structure, which DFT may not use (32 atoms): 16 s on 4 vCPUs (AMD EPYC).", "r²SCAN single point (32 atoms, 32 k-points, spin-polarised): 44 s on 4 vCPUs (AMD EPYC).", "r²SCAN single point, 2 runs (32 atoms): 10 s (32 k-points, spin-polarised) and 14 s (120 k-points) on 16 vCPUs (AMD EPYC).", "r²SCAN relaxation, 2 runs (32 atoms): 13 s (16 k-points, 8 steps) and 17 s (32 k-points, 6 steps) on 16 vCPUs (AMD EPYC).", "r²SCAN single point with band energies, 2 runs (32 atoms, 32 k-points): 14 s (bands at 24 k-points) and 19 s (bands at 61 k-points) on 16 vCPUs (AMD EPYC).", "Together these used 27 vCPU-minutes."]}}